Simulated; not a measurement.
{"formula": "BiNbO4", "space_group": "C2/c", "property": "phonon spectrum", "method": {"name": "harmonic phonons by finite displacements in r²SCAN", "program": "The DFT code for the forces and phonopy 4.13 for the interpolation, with our own scripts for the force constants and sums", "known_error": "In our tests of r²SCAN on insulators without moments, the highest optical frequency at Γ, without any longitudinal shift, was typically 1.3% from the measured one (91 crystals) and the entropy at 298 K 1.2% (62), with nine in ten within about 6 and 4%, but one soft polar mode was 30% too low."}, "notes": ["The force constants are from frozen waves at 6 distinct wavevectors, on a superlattice that is at least 10 Å across.", "The LO–TO splitting is from Born charges and ε∞ found by perturbation theory with r²SCAN.", "The optical frequencies at Γ are without the shift of the longitudinal modes.", "The sums over the modes are given whether or not the crystal survives to each temperature, and leave out anharmonicity and thermal expansion.", "An instability between the calculated wavevectors could be missed, as could a weak one to a uniform strain.", "The Debye temperature is that of a Debye spectrum with the same mean frequency, and can lie far from the usual one, which rests on the sound waves.", "Wavevectors q are in the reciprocal axes of the conventional cell. After ≡ comes the shortest equivalent one.", "The vibrations are calculated without spin–orbit coupling, which can shift them with such heavy atoms.", "The remaining notes are on the crystal's structure and ground state.", "With spin–orbit coupling a gap in r²SCAN is usually too narrow, so it needn't be nearer the real one than the gap without."], "caution": "Some of these results are doubtful; see the notes after them.", "values": {"has_imaginary_modes": false, "highest_frequency_cm-1": 791, "optical_frequencies_at_gamma_cm-1": [68, 75, 75, 83, 98, 118, 150, 166, 179, 182, 208, 216, 237, 242, 251, 274, 309, 324, 329, 334, 366, 376, 402, 435, 492, 525, 573, 576, 591, 593, 632, 757, 759], "highest_longitudinal_frequency_at_gamma_cm-1": 789, "frequencies_at_zone_boundary_cm-1": {"q = (1, 0, 1/2)": [40, 40, 65, 65, 78, 78, 108, 108, 162, 162, 192, 192, 208, 208, 226, 226, 245, 245, 299, 299, 327, 327, 375, 375, 419, 419, 432, 432, 559, 559, 585, 585, 681, 681, 756, 756], "q = (1, 0, 0) ≡ (0, 1, 0)": [42, 54, 58, 67, 70, 109, 115, 125, 130, 141, 144, 157, 171, 206, 215, 225, 239, 278, 293, 294, 314, 354, 377, 396, 397, 408, 433, 454, 532, 571, 604, 610, 654, 668, 767, 781], "q = (1/2, 1/2, 1/2)": [46, 54, 67, 81, 90, 100, 122, 125, 154, 154, 190, 193, 194, 202, 233, 257, 277, 292, 308, 312, 331, 333, 352, 373, 378, 395, 429, 434, 545, 560, 569, 603, 642, 745, 754, 789], "q = (1/2, 1/2, 0)": [47, 55, 65, 72, 93, 109, 125, 128, 142, 152, 164, 171, 196, 201, 220, 220, 244, 275, 275, 319, 335, 344, 362, 391, 392, 397, 424, 440, 558, 566, 570, 606, 659, 731, 764, 764], "q = (0, 0, 1/2)": [50, 50, 69, 69, 80, 80, 118, 118, 162, 162, 192, 192, 228, 228, 250, 250, 277, 277, 297, 297, 308, 308, 341, 341, 417, 417, 419, 419, 557, 557, 593, 593, 675, 675, 760, 760]}, "dispersion_cm-1": {"(ζ, 0, 0)": {"ζ = 0": [0, 0, 0, 68, 75, 75, 83, 112, 150, 166, 179, 182, 208, 212, 216, 237, 242, 251, 309, 324, 324, 334, 344, 366, 376, 402, 435, 492, 547, 573, 591, 593, 632, 738, 757, 759], "ζ = 1/2*": [33, 59, 70, 73, 92, 123, 124, 134, 149, 151, 160, 174, 181, 203, 204, 233, 238, 271, 282, 316, 341, 351, 364, 382, 391, 400, 419, 442, 560, 560, 580, 605, 670, 713, 766, 767], "ζ = 1": [42, 54, 58, 67, 70, 109, 115, 125, 130, 141, 144, 157, 171, 206, 215, 225, 239, 278, 293, 294, 314, 354, 377, 396, 397, 408, 433, 454, 532, 571, 604, 610, 654, 668, 767, 781]}, "(0, ζ, 0)": {"ζ = 0": [0, 0, 0, 68, 75, 75, 98, 118, 131, 150, 166, 179, 182, 208, 216, 242, 250, 274, 292, 309, 324, 329, 334, 366, 402, 435, 443, 497, 525, 573, 576, 591, 632, 710, 759, 783], "ζ = 1/2*": [30, 39, 66, 69, 70, 73, 108, 122, 125, 148, 163, 169, 173, 200, 216, 241, 244, 279, 293, 299, 311, 352, 353, 368, 401, 428, 437, 476, 527, 572, 588, 617, 625, 695, 764, 783], "ζ = 1": [42, 54, 58, 67, 70, 109, 115, 125, 130, 141, 144, 157, 171, 206, 215, 225, 239, 278, 293, 294, 314, 354, 377, 396, 397, 408, 433, 454, 532, 571, 604, 610, 654, 668, 767, 781]}, "(0, 0, ζ)": {"ζ = 0": [0, 0, 0, 68, 75, 75, 83, 115, 141, 166, 179, 182, 208, 210, 216, 237, 242, 251, 278, 309, 324, 334, 364, 366, 376, 402, 435, 492, 573, 576, 591, 593, 632, 755, 757, 759], "ζ = 1/4*": [38, 47, 70, 77, 82, 85, 101, 129, 151, 167, 174, 198, 209, 216, 235, 237, 248, 268, 268, 298, 310, 314, 354, 379, 397, 416, 422, 437, 556, 568, 601, 605, 627, 740, 751, 769], "ζ = 1/2": [50, 50, 69, 69, 80, 80, 118, 118, 162, 162, 192, 192, 228, 228, 250, 250, 277, 277, 297, 297, 308, 308, 341, 341, 417, 417, 419, 419, 557, 557, 593, 593, 675, 675, 760, 760]}}, "density_of_states": {"bin_width_cm-1": 40, "percent_of_modes": [1, 11, 7, 7, 9, 8, 6, 7, 6, 6, 7, 2, 0, 3, 6, 3, 2, 1, 3, 4]}, "mean_frequency_cm-1": 321, "mean_frequency_by_element_cm-1": {"Bi": 87, "Nb": 255, "O": 397}, "debye_temperature_of_the_mean_frequency_K": 617, "widest_gap_cm-1": 27, "branch_groups": [{"branches": 28, "range_cm-1": [0, 497], "kinetic_energy_percent": {"O": 61, "Bi": 21, "Nb": 18}}, {"branches": 8, "range_cm-1": [524, 791], "kinetic_energy_percent": {"O": 87, "Nb": 12}}], "zero_point_energy_meV_per_atom": 59.8, "vibrational_free_energy_meV_per_atom": {"50 K": 59, "100 K": 57, "200 K": 44, "298 K": 24, "600 K": -76, "1000 K": -264}, "vibrational_entropy_J_per_K_mol_atoms": {"50 K": 2.6, "100 K": 7.4, "200 K": 16.3, "298 K": 23.6, "600 K": 38.8, "1000 K": 51.1}, "isochoric_heat_capacity_J_per_K_mol_atoms": {"50 K": 4.5, "100 K": 9.6, "200 K": 16.4, "298 K": 19.8, "600 K": 23.3, "1000 K": 24.3}, "isochoric_specific_heat_at_298_K_J_per_g_K": 0.325, "mean_on_site_force_constant_N_per_m": {"Bi": 143, "Nb": 533, "O": 183}, "rms_displacement_along_one_axis_at_298_K_Å": null, "rms_displacement_along_one_axis_at_0_K_Å": null, "rms_displacement_by_axis_at_298_K_Å": null}, "measured": ["Measured on BiNbO4 (phase not stated): heat capacity 121.3 J/(mol K) (298.15 K).", "Measured on BiNbO4 (phase not stated): heat capacity 121.3 J/(mol K), or 20.22 J/(K·mol of atoms) (298.15 K).", "Measured on BiNbO4 (Pnna): highest zone-centre phonon 894 cm⁻¹ (powder, Raman scattering at room temperature).", "Measured on BiNbO4 (phase not stated): standard entropy 147.9 J/(mol K) (298.15 K, low-temperature heat capacity).", "Measured on BiNbO4 (phase not stated): standard entropy 147.9 J/(mol K), or 24.65 J/(K·mol of atoms) (298.15 K, low-temperature heat capacity)."], "structure": {"cell": {"a": 7.176, "b": 11.265, "c": 5.112, "beta": 130.09}, "sites": [["Bi", "4e", 0, 0.134, 0.25], ["Nb", "4e", 0, 0.6002, 0.25], ["O", "8f", 0.1527, 0.2927, 0.6609], ["O", "8f", 0.2323, 0.4678, 0.1996]], "relaxed_in": "r²SCAN", "starting_structure": "a calculated one from the Alexandria database"}, "ground_state": {"method": "r²SCAN", "program": "dft", "energy_above_hull_meV_per_atom": 18, "magnetic_order": "none"}, "notes_on_the_results": {"notes": ["No mode is imaginary at the wavevectors that were calculated. Between them the interpolation dips to 10i cm⁻¹ in a few modes, which is probably its own error.", "The zone's boundary is listed only where a wave doubles the cell. The softest mode there has 90% of its kinetic energy on Bi. Bi moves furthest.", "The displacements are unsettled and may be far off, and the sums at 50 to 200 K are less sure than the rest, since they rest on the longest waves, which the interpolation makes too soft.", "The dispersion's lines are in the reciprocal axes of the conventional cell, and run from Γ up to the wave that doubles the primitive cell. A point with * is interpolated, which is least sure for the lowest branches, and can make a real mode imaginary. At ζ = 0 the longitudinal modes have their shift for that direction. Here the interpolation may well make the lowest modes too soft.", "The remaining notes are on the crystal's structure and ground state.", "The crystal lies 18 meV per atom above another structure of this formula, a measured one (COD 1532718) in space group Pnna.", "Without spin–orbit coupling, a wide gap in r²SCAN of an oxide of Bi is typically within about 10% of the measured edge of absorption."]}, "run_times": {"this_property": ["r²SCAN single point, 21 runs (12 atoms, 128 k-points): 12 to 27 s each on 4 vCPUs (AMD EPYC), summing to 7.7 min.", "r²SCAN single point, 64 runs (24 atoms, 64 k-points): 10 to 19 s each on 16 vCPUs (AMD EPYC), summing to 16 min.", "r²SCAN DFPT permittivity and Born charges with their ground state (12 atoms, 60 k-points, further k-points of its own for the field's response): 23 s on 16 vCPUs (AMD EPYC).", "phonopy, phonon spectrum and thermal properties from given force constants (12 atoms): 7 s on 4 vCPUs (AMD EPYC).", "phonopy, phonon density of states from given force constants (12 atoms): 3 s on 4 vCPUs (AMD EPYC).", "phonopy, phonon dispersion from given force constants (12 atoms): 2 s on 4 vCPUs (AMD EPYC).", "Together these used 4.8 vCPU-hours."]}}